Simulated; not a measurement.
{"formula": "Sc2(CN2)3", "space_group": "C2/m", "property": "Seebeck coefficient against doping and temperature", "of": {"carriers": "holes"}, "method": {"name": "Boltzmann equation at a constant relaxation time, on HSE06's bands with spin–orbit coupling, as our own script fitted them to its levels and r²SCAN's", "program": "The DFT code and BoltzTraP2 26.3.1", "known_error": "In our only tests with gaps over 1 eV in r²SCAN, on three oxides and TiCoSb, whose gaps reach 2.2 eV, it fell short of all 14 measured coefficients, typically by a third."}, "notes": ["BoltzTraP2 interpolated the bands from 562 k-points that symmetry leaves distinct, and misses further points near the edges by about 1 meV.", "Each mass is that of one parabolic band with as many holes and the same conductivity or Seebeck coefficient.", "While one sign of carrier conducts, the coefficient depends on how the relaxation time changes with energy, and not on its length. The second set of values has scattering in proportion to the density of states, which in doped crystals missed measurements by more, nearly always falling short, and sometimes had the wrong sign.", "The highest power factor is sought among the dopings of 10¹⁷ to 10²¹ per cm³ that give the coefficient the carriers' own sign, and leave the Fermi level within 0.5 eV of the gap.", "Doping only moves the Fermi level in the static crystal's bands, which is crude at 10²¹ per cm³. Phonon drag and polarons are left out, and whether the crystal can be so doped or so heated isn't calculated.", "The remaining notes are on the crystal's structure and ground state.", "The gap in r²SCAN is typically 20 to 30% too narrow, by our tests."], "caution": "Some of these results are doubtful; see the notes after them.", "values": {"net_doping_per_cm3": [1e+18, 1e+19, 1e+20, 1e+21], "seebeck_coefficient_microvolt_per_K": {"300 K": [590, 392, 201, 48], "600 K": [667, 469, 273, 96], "900 K": [717, 519, 322, 141]}, "seebeck_coefficient_with_scattering_by_density_of_states_microvolt_per_K": {"300 K": [544, 348, 164, 28], "600 K": [628, 430, 235, 55], "900 K": [671, 473, 276, 86]}, "seebeck_coefficient_by_axis_microvolt_per_K": {"best conducting": {"300 K": [590, 392, 201, 50], "600 K": [668, 469, 273, 93], "900 K": [711, 512, 315, 127]}, "second": {"300 K": [592, 394, 202, 42], "600 K": [665, 467, 270, 94], "900 K": [718, 520, 323, 147]}, "third": {"300 K": [585, 387, 190, 46], "600 K": [679, 481, 288, 174], "900 K": [802, 605, 413, 267]}}, "conductivity_over_relaxation_time_1e18_per_ohm_m_s": {"300 K": [0.02, 0.2, 2.0, 16], "600 K": [0.018, 0.18, 1.7, 14], "900 K": [0.015, 0.15, 1.5, 12]}, "conductivity_over_relaxation_time_by_axis_1e18_per_ohm_m_s": {"best conducting": {"300 K": [0.044, 0.44, 4.2, 35], "600 K": [0.038, 0.38, 3.7, 31], "900 K": [0.032, 0.32, 3.1, 26]}, "second": {"300 K": [0.015, 0.15, 1.5, 11], "600 K": [0.013, 0.13, 1.3, 10], "900 K": [0.011, 0.11, 1.1, 8.8]}, "third": {"300 K": [0.0027, 0.026, 0.25, 1.6], "600 K": [0.0022, 0.022, 0.21, 1.8], "900 K": [0.0023, 0.023, 0.23, 2.5]}}, "fermi_level_below_the_valence_band_top_eV": {"300 K": [-0.12, -0.06, 0.01, 0.16], "600 K": [-0.29, -0.17, -0.04, 0.14], "900 K": [-0.48, -0.3, -0.12, 0.11]}, "conductivity_mass_in_electron_masses": {"300 K": [1.4, 1.4, 1.4, 1.8], "600 K": [1.6, 1.6, 1.6, 2.0], "900 K": [1.9, 1.9, 1.9, 2.3]}, "seebeck_mass_in_electron_masses": {"300 K": [2.1, 2.1, 2.1, 1.6], "600 K": [1.9, 1.9, 1.9, 1.7], "900 K": [1.9, 1.9, 1.9, 1.9]}, "highest_power_factor_over_relaxation_time_1e10_W_per_m_K2_s": {"300 K": 8.5, "600 K": 17, "900 K": 25}, "doping_at_that_power_factor_per_cm3": {"300 K": 2e+20, "600 K": 4e+20, "900 K": 7e+20}, "seebeck_coefficient_at_that_power_factor_microvolt_per_K": {"300 K": 157, "600 K": 170, "900 K": 168}, "gap_of_these_bands_eV": 2.9}, "structure": {"cell": {"a": 13.624, "b": 3.507, "c": 5.061, "beta": 95.84}, "sites": [["Sc", "4i", 0.1331, 0, 0.5651], ["C", "2a", 0, 0, 0], ["C", "4i", 0.3287, 0, 0.9074], ["N", "4i", 0.0131, 0, 0.2424], ["N", "4i", 0.3087, 0, 0.6628], ["N", "4i", 0.3449, 0, 0.1455]], "relaxed_in": "r²SCAN", "starting_structure": "a calculated one from the Alexandria database"}, "ground_state": {"method": "r²SCAN", "program": "dft", "energy_above_hull_meV_per_atom": 66, "magnetic_order": "none"}, "notes_on_the_results": {"notes": ["The bands are r²SCAN's, corrected by a fit to HSE06's own levels at 65 k-points. Near the edges the fit misses a point that is left out of it by about 1 meV, on average.", "The bands have a gap of 2.90 eV, against a gap of 2.06 eV in r²SCAN with spin–orbit coupling.", "Within 0.3 eV of their top, the valence bands have maxima at the zone-boundary point k = (1, 0, 0) (one valley). Here k is in the reciprocal axes of the conventional cell. Valleys with a barrier of under 15 meV between them count as one.", "The values without an axis are for grains of all orientations side by side. In so low a symmetry the axes are the conductivity's principal ones, which are found anew at each doping and temperature. It can conduct under 5% as well along the third as it does at best, so the coefficient there is of little use.", "The remaining notes are on the crystal's structure and ground state.", "The crystal lies 66 meV per atom above another structure of this formula, one from the Materials Project in space group R-3c."]}, "run_times": {"this_property": ["r²SCAN+SOC single point with band energies, 7 runs (11 atoms, 80 k-points): from 6 s (bands at 5 k-points) to 16 s (bands at 104 k-points) on 16 vCPUs, summing to 66 s.", "Gaussian-process model of a hybrid's correction to the bands, 3 runs: 1 to 2 s each on 4 vCPUs (AMD EPYC), summing to 5 s.", "HSE06+SOC single point with band energies, 2 runs (11 atoms, 48 k-points, light settings): 28 s (bands at 20 k-points) and 33 s (bands at 27 k-points) on 16 vCPUs (AMD EPYC).", "BoltzTraP2, band interpolation and Boltzmann transport (11 atoms, 6 bands, 562 irreducible k-points): 9 s on 4 vCPUs (AMD EPYC).", "BoltzTraP2, band interpolation and search for valleys (11 atoms, 6 bands, 562 irreducible k-points): 6 s on 4 vCPUs (AMD EPYC).", "Together these used 35 vCPU-minutes."]}}